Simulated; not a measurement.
{"formula": "NaMnCl3", "space_group": "R-3", "property": "magnetic ordering temperature, exchange couplings and magnons", "method": {"name": "r²SCAN+U (U = 1.7 eV on Mn) fit to collinear orders' energies, with a classical Monte Carlo", "program": "The DFT code and UppASD 6.0.2", "known_error": "On oxides and fluorides with a U it was mostly too low, and came within a quarter of the measured ordering temperature for 7 of 9 in our first test but only 1 of 11 in a second, where it gave 0.1 to 2 times the measured one, and it was far too high for a ferromagnetic iodide."}, "notes": ["These values belong to the calculated collinear order, which may well not be the real one, and another order would have others.", "The couplings are from the energies of collinear orders, with the relaxed crystal held. 13 runs were made, in cells of up to 20 atoms. The k-meshes have 24 to 50 points.", "The magnons are from linear spin-wave theory without anisotropy.", "The Curie–Weiss temperature is much rougher than an ordering temperature, and can have the wrong sign where couplings compete.", "A coupling's neighbours are the number of such pairs that an atom of its first site has, on average.", "With the same couplings, quantum spins S would have mean-field and Curie–Weiss temperatures (S + 1)/S times as large as these classical ones.", "With a U the couplings and magnons may still be too strong. Classical spins order too low, which can hide that in the temperature.", "The remaining notes are on the crystal's structure and ground state.", "In our tests on five chlorides and bromides, the gap in r²SCAN with a U was up to 1.5 eV too narrow.", "r²SCAN+U can choose the wrong magnetic order, or give one to a crystal that really has none."], "caution": "The crystal's structure or ground state is in some doubt; see the notes after the results.", "values": {"neel_temperature_K": 9.2, "mean_field_temperature_K": 16, "curie_weiss_temperature_K": 14, "model_keeps_the_order": true, "magnon_bandwidth_meV": 3.3, "fastest_magnon_speed_km_per_s": 0.19, "slowest_magnon_speed_km_per_s": 0.14, "mean_spins_with_what_they_induce_μB": {"Mn": 5.0}, "chief_couplings": [{"pair": "Mn–Mn", "distance_Å": 3.82, "neighbours": 3, "spins": "parallel", "J_meV": 1.36}, {"pair": "Mn–Mn", "distance_Å": 5.93, "neighbours": 1, "spins": "opposed", "J_meV": -0.02}, {"pair": "Mn–Mn", "distance_Å": 6.6, "neighbours": 6, "spins": "parallel", "J_meV": -0.02}, {"pair": "Mn–Mn", "distance_Å": 7.28, "neighbours": 6, "spins": "opposed", "J_meV": -0.02}, {"pair": "Mn–Mn", "distance_Å": 7.51, "neighbours": 3, "spins": "opposed", "J_meV": -0.08}, {"pair": "Mn–Mn", "distance_Å": 7.63, "neighbours": 3, "spins": "parallel", "J_meV": -0.03}]}, "measured": ["The measured magnetic order is antiferromagnetic, by magnetic susceptibility and heat capacity, at low temperature (Devlin and Cava, Solid State Communications, 2022).", "The measured Néel temperature is 6.3 K, by magnetic susceptibility (Devlin and Cava, Solid State Communications, 2022).", "A real order can be non-collinear, or repeat over a longer distance than any of the few arrangements that are calculated.", "Measured: Curie-Weiss temperature 1 K (trigonal).", "Measured: Curie-Weiss temperature 0 K (ilmenite type, single crystal, Curie-Weiss fit above 60 K, magnetic susceptibility).", "Measured: Néel temperature 8 K (ilmenite type, optical magnon sidebands)."], "structure": {"cell": {"a": 6.601, "c": 18.607}, "sites": [["Na", "6c", 0, 0, 0.1471], ["Mn", "6c", 0, 0, 0.3405], ["Cl", "18f", 0.0111, 0.3707, 0.9222]], "relaxed_in": "r²SCAN+U (U = 1.7 eV on Mn)", "starting_structure": "a measured one from the Crystallography Open Database"}, "ground_state": {"method": "r²SCAN+U", "program": "dft", "energy_above_hull_meV_per_atom": 5, "magnetic_order": "antiferromagnetic", "kind_of_order_is_decided_in_this_method": false}, "notes_on_the_results": {"notes": ["They are fitted to E = −Σ J e·e over pairs of unit vectors, so a positive J favours parallel spins. There are 6 couplings, out to 7.6 Å, which take in those of longer bonds. The fit misses the energies by 0.00 meV per spin, where those energies span 4.3 meV per spin.", "All of one atom's couplings add up to: Mn +4.23 meV. In such a sum each counts as positive where it favours this order. In the model, parallel spins lie 0.37 meV per spin above this order, with the structure held.", "In the model this order is stable against every small turn, so no spiral, canting or other order lies lower.", "The remaining notes are on the crystal's structure and ground state.", "The magnetic order is undecided, since the lowest states are too close to rank with confidence."]}, "run_times": {"this_property": ["r²SCAN+U single point, 6 runs (spin-polarised): from 9 s (10 atoms, 50 k-points) to 26 s (20 atoms, 25 k-points) on 4 vCPUs (AMD EPYC), summing to 87 s.", "r²SCAN+U single point, 7 runs (20 atoms, 24 k-points, spin-polarised): 7 to 14 s each on 16 vCPUs (AMD EPYC), summing to 62 s.", "UppASD, classical Heisenberg Monte Carlo temperature scan with the model's ground state and spin waves (4 spins and 44 couplings per cell, supercells of some thousands of spins): 26 s on 16 vCPUs (AMD EPYC).", "Together these used 29 vCPU-minutes."]}}